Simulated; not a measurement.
{"property": "capture of carriers at a defect's level", "host": "4H-SiC", "formula": "SiC", "space_group": "P6_3mc", "defect": "P on a site of Si next to an interstitial C", "symbol": "P_Si–C_i", "level": "(+2/+1)", "lies_on": "the hexagonal site of Si", "series": ["Capture at the levels of P_Si–C_i in 4H-SiC", "Capture at the (+2/+1) level of P_Si in 4H-SiC, alone and with a neighbouring defect", "Capture at the (+2/+1) level of C_i in 4H-SiC, alone and with a neighbouring defect"], "method": "Every value is calculated by DFT, and not measured, in our plane-wave PAW DFT code. Each is under its method's name: the screened hybrid HSE06; DD-r²SCAN, which is r²SCAN with a share of 1/ε∞ = 0.151 of unscreened exact exchange; the middle-range hybrid HISS; or plain r²SCAN, whose gap is too narrow. The cell has 160 sites, on r²SCAN's lattice, with a shifted 2×2×2 k-mesh and smooth cutoffs centred on 390 eV (HSE06, DD-r²SCAN, HISS and r²SCAN). Each charge's start came from a search of many sites, shapes and spins in r²SCAN and HSE06, on an earlier build. HSE06 relaxed those starts. To find two states that a downhill path joins, one charge's structure is then given the other charge and relaxed. Each method relaxed both states at those spins, and followed each along the line through the minima, with closed shells kept unpolarised. Lower electronic states were searched for at both minima's structures, and not at the other points. The points take a looser SCF tolerance than the default, which moved a test's energy by under 0.2 meV. Where the carrier leaves its orbital on the defect, the difference of the two curves is extended as a straight line. Levels have Kumagai and Oba's correction (Phys. Rev. B 89, 195205), and count from that method's own band edges. The ions beyond the cell are added, as a second vibration that a point charge displaces, to the relaxation energies, Huang–Rhys factors, light, barriers and cross-sections. Cross-sections follow Alkauskas, Yan and Van de Walle (Phys. Rev. B 90, 075202), on each method's anharmonic curves. All take HSE06's electron–phonon coupling with the bands within 26 meV of the edge, uncorrected for the cell's charge, and a point charge's Sommerfeld factor at HSE06's harmonic mean mass. That analysis is by our own code. There is no spin–orbit coupling, dispersion term, vibrational entropy or narrowing of the gap by vibrations.", "lab_check": {"result": "This kind missed most of the marks that were set before it was compared with measurements. Only its levels passed. The figures are HSE06's, mostly for Si, Ge and GaN, and no gate oxide or silicon nitride was checked.", "levels": "Passed in HSE06 and DD-r²SCAN, and missed in the other two. 55 of 57 were found, and missed by 0.13 eV on average (10% of the gap), and by up to 0.67. DD-r²SCAN's missed by 0.13, HISS's by 0.18 and r²SCAN's by 0.28. Differences within a host missed by 0.14 eV, which is 90% of their mean size, though those over 0.2 eV had the right sign in 93% of pairs. The only three in oxides (Ga₂O₃ and ZnO) were all about 0.4 eV too shallow (34 to 71% of their depth). HSE06's gaps of GaN and AlN are 8% too narrow, and the other hybrids' 5 to 16% too wide. Oxides' gaps may be further off.", "relaxation_energies": "Missed. 20 were too large by 0.17 eV on average (53% of the measured mean), as an offset and not a factor, and the other hybrids' were larger still. In GaN about 0.07 eV of that comes from how the measured ones are defined. Changes within a host were good to 28%, and those over 0.1 eV had the right sign in 96% of pairs. Ten phonon energies were 37% too low, largely as they leave out the ions beyond the cell.", "light": "Missed. All 16 energies were too low, by 0.45 eV on average (17%; DD-r²SCAN's missed by 12% and HISS's by 11%) and by up to 1.3 in ZnO, though changes over 0.2 eV within a host all had the right sign. Ten widths in GaN were within 11% on average, but their order was unreliable.", "cross_sections": "Missed badly. 30 of 44 got a value. The 16 that release under three times their relaxation energy were off by a median factor of 10, and by up to 10⁵. The other 14 were off by a median factor of about 6,000, and by up to 10¹⁰ or more, nearly all too low, as were all 7 at attractive centres.", "barriers": "Missed. The cross-sections' own had a value for only 11, which missed by 0.02 eV on average, or as much as their size. Of the 16 classical barriers on the curves, 8 were under 0.1 eV, and the rest were 0.12 to 2.3 eV. So a high barrier or a small cross-section here doesn't show that the real capture is slow."}, "known_error": "A random sample, of 69 levels of 25 defects, was repeated in HSE06 in a cell about twice as large, at one k-point. In gaps over 2 eV the levels moved by 0.3% of the gap on average, the relaxation energies by 1.5% of their mean and the barriers by 5% of theirs. In narrower gaps those were 1.3%, 7% and 27%, the last mostly in a few cases. Cross-sections typically moved under twofold, but at worst by over 10⁵ (in Ge). By the later, fuller set of those repeats, about one in nine distances between the minima, and one in seven Huang–Rhys factors, moved by 10% or more. Searching 26 crossings in all coordinates changed their barriers by about 20% of their mean, and lowered 5 by over 0.1 eV. In a small cell, VASP's HSE06 repeated 172 sums of the two relaxation energies to 0.3% of their mean in the wider gaps, and to 0.5% in the narrower. In one more it ended in another electronic state, and was 55% higher. A barrier that rests on an extended curve is rough. Searching 61 defects again, with three times the random moves, found a lower state at 7 of their 183 stable charges (4%).", "definitions": "Q is the mass-weighted distance along the straight line from the higher charge's minimum (x = 0) to the lower's (x = 1). A charge's relaxation energy is its energy at the other's structure above its own minimum. Its phonon energy is from the cell's curvature along Q about that minimum, and its Huang–Rhys factor counts the phonons in its relaxation. A barrier on the curves is the least classical energy at which the two states meet, with the carrier at its band's edge. Tunnelling or a crossing off the line can make a real activation energy far lower, and a repulsive centre's field adds to it. Marcus's is (released − λ)²/4λ, for the mean relaxation energy λ, where the two are within twofold. A capture is inverted if it releases more than the final charge's relaxation energy. Light's energies are vertical ones, between the level and that band's edge. They're given where they lie in the gap and both charges keep the carrier on the defect, and don't show that it glows. A width is at half height, for a Gaussian. It takes one vibration along the line for all those in the cell, and so is narrower than they would give wherever soft and stiff ones both take part. A cross-section is for direct capture by many phonons alone, into one final structure, and is the coefficient over √(3kT/m), with the density-of-states mass. It leaves out capture through excited or hydrogen-like states, other vibrations, Auger capture and light, so a real one can be far larger. The carrier is taken to be in its band, though many oxides trap holes by themselves. A host's atom between the sites, with an empty site beside it, has sometimes just swung aside by about 1 Å, with its bonds whole. A small v is a vacancy.", "notes_with_values_in_HSE06_unless_they_name_another_method": ["Some of these results are doubtful; see the notes after them."], "band_gap_eV": {"HSE06": 3.14, "DD-r²SCAN": 3.5, "HISS": 3.68, "r²SCAN": 2.61}, "level_above_valence_band_eV": {"HSE06": 0.74, "DD-r²SCAN": 0.77, "HISS": 0.88, "r²SCAN": 0.36}, "distance_between_the_minima_u½Å": {"HSE06": 0.98, "DD-r²SCAN": 0.92, "HISS": 0.99, "r²SCAN": 0.86}, "longest_move_of_an_atom_Å": {"HSE06": 0.12, "DD-r²SCAN": 0.11, "HISS": 0.12, "r²SCAN": 0.1}, "part_of_each_relaxation_energy_from_ions_beyond_the_cell_eV": 0.09, "states": [{"charge": 2, "net_spin_μB": 1, "structure_in_HSE06": "One P lies 0.31 Å from a 4-fold site of Si, with 4 C at 1.72 to 1.81 Å. One C lies 0.66 Å from a 4-fold site of C, with 1 C at 1.30 Å and 2 Si at 1.83 to 1.85 Å. Those two atoms are 2.67 Å apart. Of the host's other atoms, these have drawn apart: Si–C from 1.88 to 2.67 Å and Si–C from 1.88 to 2.53 Å.", "relaxation_energy_eV": {"HSE06": 0.43, "DD-r²SCAN": 0.42, "HISS": 0.48, "r²SCAN": 0.37}, "phonon_energy_meV": {"HSE06": 55, "DD-r²SCAN": 57, "HISS": 56, "r²SCAN": 57}, "Huang_Rhys_factor": {"HSE06": 6.9, "DD-r²SCAN": 6.6, "HISS": 7.6, "r²SCAN": 5.7}}, {"charge": 1, "net_spin_μB": 2, "structure_in_HSE06": "One P lies on a 4-fold site of Si, with 4 C at 1.70 to 1.82 Å. One C lies 0.69 Å from a 4-fold site of C, with 1 C at 1.36 Å, 1 P at 1.70 Å and 1 Si at 1.82 Å. Those two atoms are 1.70 Å apart. Of the host's other atoms, these have drawn apart: C–Si from 1.88 to 2.55 Å.", "relaxation_energy_eV": {"HSE06": 0.54, "DD-r²SCAN": 0.53, "HISS": 0.61, "r²SCAN": 0.46}, "phonon_energy_meV": {"HSE06": 65, "DD-r²SCAN": 68, "HISS": 70, "r²SCAN": 67}, "Huang_Rhys_factor": {"HSE06": 7.7, "DD-r²SCAN": 7.2, "HISS": 8.1, "r²SCAN": 6.3}}], "electron_capture": {"reaction": "P_Si–C_i(+2) + e⁻ → P_Si–C_i(+1)", "centre": "attractive", "energy_released_eV": {"HSE06": 2.4, "DD-r²SCAN": 2.73, "HISS": 2.8, "r²SCAN": 2.25}, "barrier_rests_on_an_extended_curve_in": "HSE06, DD-r²SCAN, HISS and r²SCAN", "Marcus's_barrier_eV": {"HSE06": 1.88, "DD-r²SCAN": "over 2.5", "HISS": 2.36, "r²SCAN": 2.03}, "emitted_light_eV": {"HSE06": 1.86, "DD-r²SCAN": 2.2, "HISS": 2.19, "r²SCAN": 1.79}, "its_width_at_0_K_eV": {"HSE06": 0.47, "DD-r²SCAN": 0.48, "HISS": 0.51, "r²SCAN": 0.45}, "absorbed_light_that_frees_the_carrier_eV": {"HSE06": 2.83, "DD-r²SCAN": 3.15, "HISS": 3.28}, "doubts_on_the_cross_section": "In HSE06 the capture releases over three times its relaxation energy, where one vibration gives far too little, and other routes usually take over. An attractive centre often captures much faster through its hydrogen-like states.", "direct_multiphonon_cross_section_at_300_K_cm²": {"HSE06": 1.2e-22, "DD-r²SCAN": "under 1e-24", "HISS": 2.3e-24, "r²SCAN": 1.7e-22}, "in_HSE06": {"coupling_eV_per_u½Å": 0.058, "coupling_taken_at": "P_Si–C_i(+1)", "Sommerfeld_factor_at_300_K": 19.0, "coefficient_at_300_K_cm³_per_s": 2.3e-15, "cross_section_cm²": {"150 K": 5.8e-23, "450 K": 5.5e-22}, "its_activation_energy_near_300_K_eV": 0.07}}, "hole_capture": {"reaction": "P_Si–C_i(+1) + h⁺ → P_Si–C_i(+2)", "centre": "repulsive", "energy_released_eV": {"HSE06": 0.74, "DD-r²SCAN": 0.77, "HISS": 0.88, "r²SCAN": 0.36}, "barrier_on_the_curves_eV": {"HSE06": 0.08, "r²SCAN": 0.0}, "Marcus's_barrier_eV": {"HSE06": 0.03, "DD-r²SCAN": 0.05, "HISS": 0.05, "r²SCAN": 0.0}, "emitted_light_eV": {"HSE06": 0.31, "DD-r²SCAN": 0.35, "HISS": 0.4}, "absorbed_light_that_frees_the_carrier_eV": {"HSE06": 1.29, "DD-r²SCAN": 1.3, "HISS": 1.49, "r²SCAN": 0.82}, "doubts_on_the_cross_section": "With the coupling at P_Si–C_i(+1) instead, HSE06 gives 1.3e-20 cm².", "direct_multiphonon_cross_section_at_300_K_cm²": {"HSE06": 1.2e-17, "DD-r²SCAN": 8.8e-18, "HISS": 7.3e-18, "r²SCAN": 3.4e-17}, "its_range_among_the_hybrids_in_decades": 0.2, "in_HSE06": {"coupling_eV_per_u½Å": 0.062, "coupling_taken_at": "P_Si–C_i(+2)", "Sommerfeld_factor_at_300_K": 0.0028, "coefficient_at_300_K_cm³_per_s": 1.1e-10, "cross_section_cm²": {"150 K": 2e-18, "450 K": 3.1e-17}, "its_activation_energy_near_300_K_eV": 0.06}}, "agreement_between_methods": {"the_level_lies": {"in the gap's lower half": "HSE06, DD-r²SCAN, HISS and r²SCAN"}, "the_lower_barrier_on_the_curves_is": {"the hole's": "HSE06, DD-r²SCAN, HISS and r²SCAN"}, "the_electron's_capture_is": {"inverted": "HSE06, DD-r²SCAN, HISS and r²SCAN"}, "the_hole's_capture_is": {"inverted": "HSE06, DD-r²SCAN and HISS", "not inverted": "r²SCAN"}, "range_of_λ_among_the_hybrids_as_percent_of_its_mean": 13}, "atoms_in_HSE06": {"orbital_that_takes_the_carrier": "By Löwdin's projections at x = 0.5 and one k-point, which can make like atoms differ, it has 53% on C1 (mostly p) and 10% on C2 (mostly p), and 4% on the half of the atoms that is furthest from the defect.", "bonds_and_near_distances_that_change_most_Å_from_+2_to_+1": ["Si3–C2 1.927 → 1.824", "C1–Si2 1.849 → 1.792", "C1–C2 1.305 → 1.358", "Si1–C1 1.833 → 1.790", "Si4–C6 1.898 → 1.856", "C7–Si5 1.899 → 1.858"], "columns": "atom | place at x = 0, in Å from the defect's middle | move to x = 1, in Å | moments at x = 0 and 1, in μB | Bader charges likewise", "nearest_atoms": ["C1 | 0.01 -0.32 1.29 | 0.01 -0.03 -0.03 | 0.17 0.56 | -1.16 -1.45", "P1 | -0.01 0.32 -1.29 | 0.03 0.01 0.05 | 0.08 0.14 | 2.71 2.69", "C2 | 0.12 0.62 0.40 | -0.09 0.08 0.01 | 0.36 0.50 | -1.26 -1.49", "C3 | 0.02 2.02 -1.78 | 0.01 0.01 0.00 | 0.01 0.02 | -2.64 -2.65", "C5 | 1.49 -0.63 -1.67 | 0.01 -0.01 0.00 | 0.01 0.03 | -2.58 -2.60", "Si1 | -1.70 -0.89 1.64 | 0.05 0.02 0.01 | 0.05 0.09 | 2.89 2.90", "Si2 | 1.74 -0.83 1.70 | -0.04 -0.03 -0.05 | 0.04 0.09 | 2.88 2.90", "Si3 | 0.07 2.19 1.51 | -0.04 0.00 -0.05 | 0.03 0.08 | 2.86 2.90", "C6 | 1.57 -2.50 0.89 | 0.03 -0.05 0.00 | -0.01 0.04 | -2.80 -2.85", "C7 | -1.51 2.88 0.85 | -0.03 0.06 0.01 | 0.00 0.03 | -2.82 -2.85", "Si4 | 3.13 -3.38 1.52 | 0.00 -0.01 0.00 | 0.00 0.01 | 2.86 2.88", "Si5 | -1.51 4.67 1.50 | -0.01 0.01 0.00 | 0.00 0.01 | 2.86 2.88"]}, "curves_in_HSE06": {"columns": "x | Q in u½Å | the cell's energy in eV above its own minimum, of P_Si–C_i(+2) | of P_Si–C_i(+1). Brackets mark a point that the curve leaves out, as one charge's electrons are changing their state there or before it, and a dash one that wasn't obtained.", "points": ["-2.85 | -2.79 | 2.593 | –", "-2.05 | -2.01 | 1.387 | (3.313)", "-1.32 | -1.30 | 0.590 | 2.129", "-0.64 | -0.62 | 0.140 | 1.142", "0.00 | 0.00 | 0.000 | 0.454", "0.25 | 0.25 | 0.022 | 0.261", "0.50 | 0.49 | 0.086 | 0.118", "0.75 | 0.74 | 0.191 | 0.030", "1.00 | 0.98 | 0.339 | 0.000", "1.54 | 1.51 | 0.823 | 0.149", "2.08 | 2.04 | 1.566 | 0.612", "2.61 | 2.56 | 2.602 | 1.411", "3.16 | 3.10 | (3.930) | 2.610"]}, "host_crystal": {"primitive_cell_Å": ["3.0779 0.0000 0.0000", "-1.5390 2.6655 0.0000", "0.0000 0.0000 10.0772"], "supercell_matrix": [[0, 4, 0], [2, -1, -1], [-5, -2, 0]], "nearest_image_Å": 12.3, "means_over_directions_in_r²SCAN": {"optical_permittivity": 6.64, "static_permittivity": 10.0, "mean_longitudinal_optical_phonon_meV": 121}, "masses_of_one_band_and_valley_in_HSE06": {"electron": {"density_of_states": 0.35, "harmonic_mean": 0.34}, "hole": {"density_of_states": 1.6, "harmonic_mean": 0.68}}}, "notes_on_the_results": {"notes_with_values_in_HSE06_unless_they_name_another_method": ["In the search for starts P_Si–C_i(+1) had another spin within 0.1 eV, so its spin is undecided.", "In the search for starts this pair at +2 lay above its separated parts at every Fermi level, so there it isn't bound, and would last only while they can't move."]}, "run_times": ["HSE06 relaxation and search for lower electronic states in our DFT code, 3 runs (161 atoms): 22 to 33 s each on one H100.", "HSE06 in our DFT code: both charges' relaxations, the points of both curves, and the searches for lower electronic states (161 atoms): 199 s on one H100.", "HSE06 relaxation of the perfect supercell, and band edges in the primitive cell, in our DFT code (160 atoms): 12 s on one H200.", "HSE06 electron–phonon couplings with the band edges in our DFT code (161 atoms): 136 s on one H100.", "DD-r²SCAN in our DFT code: both charges' relaxations, the points of both curves, and the searches for lower electronic states (161 atoms): 245 s on one H100.", "DD-r²SCAN relaxation of the perfect supercell, and band edges in the primitive cell, in our DFT code (160 atoms): 15 s on one H100.", "HISS in our DFT code: both charges' relaxations, the points of both curves, and the searches for lower electronic states (161 atoms): 253 s on one H100.", "HISS relaxation of the perfect supercell, and band edges in the primitive cell, in our DFT code (160 atoms): 33 s on one H200.", "r²SCAN in our DFT code: both charges' relaxations, the points of both curves, and the searches for lower electronic states (161 atoms): 1,054 s on 32 vCPUs (Intel Xeon 6975P-C).", "r²SCAN relaxation of the perfect supercell, and band edges in the primitive cell, in our DFT code (160 atoms): 17 s on 32 vCPUs (AMD EPYC)."]}